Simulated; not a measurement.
{"formula": "Sc2Mg2Pd", "space_group": "I4/mmm", "property": "optical response and colour of a metal", "method": {"name": "r²SCAN", "program": "dft", "known_error": "In our tests on 21 metals, its reflectance near 633 nm missed the measured one by 4 percentage points in the median, but by 19 to 28 in copper, TiN and AuAl₂, and in an earlier test by 38 in VN."}, "notes": ["The spectrum is that of independent particles, without local fields or spin–orbit coupling. The free electrons' damping isn't calculated, but taken as 0.1 eV. The transitions between bands are smeared by 0.1 eV, and their lifetimes, which would smooth peaks and dips, are left out.", "A reflectance is a flat surface's at normal incidence, and the colour is that of its mirror reflection in daylight. They and ε are means over polarisations. The film is free-standing and has that mean ε, and the sunlight is AM1.5G. The sphere is far smaller than the wavelength, and a value for a range is a mean over photon energy.", "The lowest plasmon is taken as the first energy at which ε₁ rises through zero with an ε₂ under 2, or under 5 if that zero is sharp. The strongest peak of energy loss can lie far higher. Over 8 eV ε₁ often grazes zero, so the plasmon can be many eV wide, and another zero could have counted. Its energy hasn't been tested against measurement."], "values": {"unscreened_plasma_energy_of_free_electrons_eV": 4.29, "least_unscreened_plasma_energy_over_polarisations_eV": 3.01, "polarisation_of_plasmon_and_onset": "across c", "lowest_plasmon_eV": 11.53, "interband_onset_eV": null, "reflectance_percent": {"450 nm": 47, "550 nm": 56, "633 nm": 63, "650 nm": 64}, "permittivity_at_633_nm": {"ε1": -8.7, "ε2": 15}, "interband_ε2": {"0.5 eV": 58, "0.75 eV": 40, "1 eV": 30, "1.25 eV": 27, "1.5 eV": 22, "2 eV": 14, "3 eV": 10, "5 eV": 8.6}, "plasmonic_quality_−ε1/ε2_at_633_nm": 0.6, "colour_CIELAB": {"L*": 80, "a*": 4, "b*": 10, "C*": 11}, "sunlight_absorbed_by_an_opaque_piece_percent": 38, "daylight_through_a_10_nm_film_percent": 37, "width_of_hyperbolic_range_eV": 0.0, "absorption_of_a_small_sphere_in_water_um2_per_um3": {"400 to 700 nm": 23, "700 to 1350 nm": 5.5}, "mean_interband_ε2_from_800_to_2500_nm": 34}, "structure": {"cell": {"a": 3.321, "c": 19.149}, "sites": [["Sc", "4e", 0, 0, 0.4171], ["Mg", "4e", 0, 0, 0.1985], ["Pd", "2a", 0, 0, 0]], "relaxed_in": "r²SCAN", "starting_structure": "a calculated one from the Alexandria database"}, "ground_state": {"method": "r²SCAN", "program": "dft", "energy_above_hull_meV_per_atom": 23, "magnetic_order": "none"}, "notes_on_the_results": {"notes": ["The free electrons' plasma energy is 4.29 eV (4.8 across c and 3.0 along c). The plasmon is given for light polarised across c, where the crystal conducts best. With the transitions between bands, the lowest plasmon lies at 11.53 eV, where that polarisation's ε₁ rises through zero and ε₂, with the free electrons' part, is 0.47.", "For light polarised across c, the ε₂ of the transitions between bands is already over 1 at 0.3 eV, the lowest energy that is looked at, so no onset is given. A clear window, in which it stays under 1 just above the plasmon, is looked for only where the plasmon lies under 5 eV.", "At 633 nm, depending on the polarisation, it reflects 62% across c and 66% along c, a contrast of 3 points by the unrounded values.", "The absorption of a small sphere of it in water has no strong, clear peak between 0.5 and 5 eV, but rises to 62 μm² per μm³ by 5 eV. The sphere's plasmon needs ε₁ near −3.5 and a small ε₂.", "From 2.46 eV to 2.80 eV, ε₁ is negative for one polarisation and positive for another. But to count as hyperbolic it has to be larger in size than ε₂ in both, and no such range is 0.05 eV wide. Within that stretch it comes nearest at 2.64 eV, where ε is −2.5 + 9.1i across c and 2.9 + 12i along c."]}, "run_times": {"this_property": ["r²SCAN single point with independent-particle optics (5 atoms, 675 k-points, 46 empty bands): 2.9 min on 4 vCPUs (AMD EPYC)."]}}